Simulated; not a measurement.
{"formula": "ScMg2Ru", "space_group": "P4mm", "property": "Mössbauer parameters", "of": {"nucleus": "99Ru"}, "method": {"name": "r²SCAN", "program": "dft", "known_error": "In our tests its isomer shifts missed 11 measured ones by 0.06 mm/s on average, of a range of 1.9."}, "notes": ["The parameters are for atoms at rest. Velocities are for the γ ray of 89.4 keV. The coupling is eQVzz, for the excited level's tabulated quadrupole moment Q of +231 mb (Stone, IAEA, INDC(NDS)-0833, 2021).", "The isomer shift is against Ru metal, from the density at the nucleus by a straight line that is fitted to the measured shifts of 11 sites. Four of those are complex ions, which we calculated in salts of our own choice. We haven't compared this nucleus's calculated couplings with measured ones."], "values": {"sites": {"Ru": {"isomer_shift_mm_per_s": -0.24, "quadrupole_coupling_mm_per_s": 0.62, "Vzz_1e21_V_per_m2": 7.97, "asymmetry": 0, "Vzz_axis": "along c"}}}, "structure": {"cell": {"a": 3.251, "c": 7.356}, "sites": [["Sc", "1a", 0, 0, 0], ["Mg", "1a", 0, 0, 0.3946], ["Mg", "1b", 0.5, 0.5, 0.6768], ["Ru", "1b", 0.5, 0.5, 0.1865]], "relaxed_in": "r²SCAN", "starting_structure": "a calculated one from the Alexandria database"}, "ground_state": {"method": "r²SCAN", "program": "dft", "energy_above_hull_meV_per_atom": 56, "magnetic_order": "none"}, "notes_on_the_results": {"notes": ["By Löwdin's projections, Ru's d orbitals hold 7.83 electrons, and dxy + dx²−y² − (dxz + dyz)/2 − dz² is −0.06, with z along the axis of Vzz. These counts move charge from anions to cations, so they compare only between sites with like neighbours, and to about 0.03 electron. A positive imbalance makes Vzz more positive, but uneven p orbitals, which aren't counted, often outweigh it."]}, "run_times": {"this_property": ["r²SCAN single point with electric field gradients (4 atoms, 12,672 k-points): 25 s on 16 vCPUs (Intel Xeon).", "r²SCAN single point with electric field gradients (4 atoms, 5,054 k-points): 45 s on 4 vCPUs (Intel Xeon).", "r²SCAN single point (4 atoms, 2,700 k-points): 47 s on 4 vCPUs (Intel Xeon).", "Together these used 13 vCPU-minutes."]}}